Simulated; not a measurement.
{"step": "Hf–O + H₂O → Hf–OH + H–O", "site": "one of the stack's own Hf–O bonds", "place": "0.3 Å into the monoclinic HfO₂ from interface 1, monoclinic HfO₂(001) under amorphous SiO₂", "stack": "monoclinic HfO₂(001) on amorphous SiO₂", "series": ["the reactions of one bond (at Hf47–O265, one of the stack's own Hf–O bonds) in a stack of monoclinic HfO₂(001) on amorphous SiO₂, by the reagent", "the step X–Y + H₂O → X–OH + H–Y (X and Y are the bond's own atoms), at the bonds of one interface in a stack of monoclinic HfO₂(001) on amorphous SiO₂, at interface 1, monoclinic HfO₂(001) under amorphous SiO₂"], "model": "The clean cell has 267 atoms and is 11.5 × 11.6 Å in the plane. It repeats 13 Å of monoclinic HfO₂ and 14 Å of amorphous SiO₂, with no vacuum. The periodic stack has 13 Å of monoclinic HfO₂(001), at its own lattice, and 14 Å of amorphous SiO₂, with two abrupt interfaces and no hydrogen. The glass was melted and quenched between the crystal's faces, with springs to keep the crystal whole, on the learned potential NEP89, and then annealed on the learned potential PET-MAD, while a restraint kept the layers from polarising along the normal. This one was chosen from 8 that r²SCAN relaxed, by their energies, gaps, built-in fields and odd coordinations. r²SCAN aged it by keeping whichever of 377 local disturbances lowered it, and relaxed its atoms and its period. It is one model of many possible local structures.", "method": "Plane-wave PAW DFT in our DFT code, with waves that fade out about a cutoff of 510 eV and end at 561, the one k-point (¼, ¼, ¼) and 0.01 eV of Gaussian smearing. A model of springs sketched routes for this step, with its possible partners and the sides from which they meet. PET-MAD and another learned potential followed those, and proposed 3 routes. The meta-GGA r²SCAN took a single point at each one's top, and relaxed the ends of each, with all atoms free in a fixed lattice. It ran a climbing-image nudged elastic band of five inner images on 1 of them. The screened hybrid HSE06 then relaxed that route's ends and band again. The values in the double range-separated hybrid HISS are single points on HSE06's structures. The values in r²SCAN+rVV10 and the GGA RPBE are single points on r²SCAN's structures. The periodic images of each stage's fitted dipole are removed by this study's own model of layered dielectrics. Every functional's start, top and end were solved with a search for lower electronic states. This is one step at one site of one model, and another mechanism can be lower. The energies have no vibrations, tunnelling or temperature.", "known_errors": "Against 10 measured activation energies of H₂'s reaction with dangling bonds and of the H's loss, with zero-point terms, HSE06 was 0.35 eV off on average (16% of their size). That missed our marks, but beat predicting no change between like cases. The others' mean misses were: HISS 0.36 eV (17%), r²SCAN 0.39 eV (18%). At the Si and Ge of a channel, its barriers counted from H₂ in the gas were on average 0.33 eV too low (21%), and its energies to free an H atom 0.48 eV too high (18%). Some of the measured barriers count from H₂ dissolved in the oxide, which could move that first error by 0.1 eV (6%) either way. Those are all in Si, SiGe, SiC or SiO₂, and no other material's, passivant's or step's energy was checked. In 162 cases drawn at random, a wider search from another seed found a top over 0.1 eV lower in r²SCAN for 11, by up to 1.05 eV (65% of its barrier). In 124 cases, VASP's r²SCAN barrier on the same structures differed by 0.01 eV on average (0.9%).", "notes": ["The two paths differ in whether Hf47–O117 changes, so some of the functionals' spread may come from that."], "conventions": "The reaction energy is the end's less the start's. Each is this route's own local minimum, with the reactants or the products side by side, and their lowest form can lie well under it. Atoms keep their numbers in the clean stack, but for added ones and the site's own H, which follow those, and z runs across the layers. Each near atom is given in one periodic image, so a bond may cross the cell's edge. An IAO charge is an atom's charge in our DFT code's intrinsic atomic orbitals.", "bonds_in_HSE06": {"broken": ["Hf47–O105", "Hf47–O117", "O268–H270"], "formed": ["Hf47–O268", "O265–H270"]}, "barrier_eV": {"HSE06": 1.5, "HISS": 1.62, "r²SCAN": 1.48, "r²SCAN+rVV10": 1.49, "RPBE": 1.32}, "reverse_barrier_eV": {"HSE06": 0.93, "HISS": 1.04, "r²SCAN": 0.88, "r²SCAN+rVV10": 0.87, "RPBE": 0.75}, "reaction_energy_eV": {"HSE06": 0.57, "HISS": 0.58, "r²SCAN": 0.59, "r²SCAN+rVV10": 0.62, "RPBE": 0.57}, "eV over the neutral site alone and H₂O in the gas": {"start": {"HSE06": -0.64, "HISS": -0.76, "r²SCAN": -0.9, "r²SCAN+rVV10": -1.15, "RPBE": -0.09}, "top": {"HSE06": 0.86, "HISS": 0.86, "r²SCAN": 0.58, "r²SCAN+rVV10": 0.34, "RPBE": 1.23}, "end": {"HSE06": -0.07, "HISS": -0.18, "r²SCAN": -0.31, "r²SCAN+rVV10": -0.53, "RPBE": 0.47}}, "agreement_of_the_functionals": {"spread_of_the_barrier": "0.30 eV, or 20% of HSE06's barrier", "all_give_the_reaction_energy_one_sign": true}, "paths": {"HSE06": {"distance_along_it_angstrom": [0.0, 1.06, 2.2, 3.3, 4.05, 4.7, 5.42], "uncorrected_energy_eV": [0.0, 0.11, 0.5, 1.5, 0.98, 0.66, 0.58], "lengths_angstrom": {"Hf47–O105": [2.62, 2.7, 2.8, 2.87, 2.93, 3.01, 3.12], "Hf47–O117": [2.18, 2.18, 2.32, 2.46, 2.54, 2.66, 2.84], "Hf47–O265": [2.37, 2.38, 2.43, 2.53, 2.56, 2.57, 2.6], "Hf47–O268": [3.33, 3.23, 2.54, 2.23, 2.18, 2.18, 2.17], "O265–H270": [3.13, 2.79, 2.23, 1.14, 0.97, 0.97, 0.97], "O268–H270": [0.97, 0.97, 0.98, 1.38, 2.25, 2.85, 3.19]}}, "r²SCAN": {"distance_along_it_angstrom": [0.0, 0.9, 1.65, 2.49, 3.26, 4.27, 5.28], "uncorrected_energy_eV": [0.0, 0.07, 0.32, 0.67, 1.48, 0.79, 0.6], "lengths_angstrom": {"Hf47–O105": [2.6, 2.67, 2.75, 2.78, 2.85, 2.93, 3.08], "Hf47–O265": [2.38, 2.39, 2.41, 2.49, 2.53, 2.56, 2.62], "Hf47–O268": [3.35, 3.28, 2.87, 2.48, 2.25, 2.2, 2.19], "O265–H270": [3.1, 2.84, 2.53, 1.95, 1.15, 0.97, 0.97], "O268–H270": [0.97, 0.97, 0.97, 0.98, 1.38, 2.54, 3.17]}}}, "hydrogen's_vibrations_in_r²SCAN": {"moving_atoms_with_all_others_held": ["H270"], "harmonic_modes_per_cm": {"start": [646, 1164, 3585], "top": ["654i", 1346, 1538], "end": [752, 828, 3496]}, "zero_point_energy_to_add_eV": {"barrier": {"H": -0.156, "D": -0.11}, "reverse_barrier": {"H": -0.136, "D": -0.096}, "reaction_energy": {"H": -0.02, "D": -0.014}}}, "rates": {"about": "Estimates as (kT/h) exp(−barrier/kT), with any zero-point term above, and with no entropy or tunnelling. They are for atoms that already lie as at that end, so the supply of a reactant isn't in them. A barrier under 0.15 eV has none, nor has a path with no top between its ends, or an end that is held or that lies over a dip. The isotope ratio is from the harmonic partition functions of the modes above. An error of 0.1 eV is a factor of 18 at 125 °C, and of 6 at 400 °C.", "forward at 125 °C": {"log10_per_second": {"HSE06": -4.1, "HISS": -5.6, "r²SCAN": -3.8, "r²SCAN+rVV10": -4.0, "RPBE": -1.8}, "spread_in_decades": 3.8, "rate_over_that_with_D_for_every_moving_H": 4.2}, "forward at 400 °C": {"log10_per_second": {"HSE06": 3.1, "HISS": 2.2, "r²SCAN": 3.2, "r²SCAN+rVV10": 3.2, "RPBE": 4.4}, "spread_in_decades": 2.2, "rate_over_that_with_D_for_every_moving_H": 2.5}, "reverse at 125 °C": {"log10_per_second": {"HSE06": 2.9, "HISS": 1.5, "r²SCAN": 3.5, "r²SCAN+rVV10": 3.6, "RPBE": 5.1}, "spread_in_decades": 3.6, "rate_over_that_with_D_for_every_moving_H": 3.6}, "reverse at 400 °C": {"log10_per_second": {"HSE06": 7.2, "HISS": 6.4, "r²SCAN": 7.6, "r²SCAN+rVV10": 7.7, "RPBE": 8.6}, "spread_in_decades": 2.2, "rate_over_that_with_D_for_every_moving_H": 2.4}}, "electrons_in_HSE06": {"gap of monoclinic HfO₂, eV": 5.68, "start": {"iao_charges": {"O268": -0.7, "H269": 0.4, "H270": 0.41, "Hf47": 1.63, "O265": -0.85}}, "top": {"iao_charges": {"O268": -0.8, "H269": 0.4, "H270": 0.38, "Hf47": 1.63, "O265": -0.82}}, "end": {"iao_charges": {"O268": -0.75, "H269": 0.4, "H270": 0.43, "Hf47": 1.64, "O265": -0.79}}}, "ends_in_HSE06": {"start": [{"atom": "O268", "bonds_angstrom": {"H270": 0.965, "H269": 0.987, "Hf43": 2.325}, "bond_angles_degrees": [102.8, 105.9, 124.5]}, {"atom": "H269", "bonds_angstrom": {"O268": 0.987}}, {"atom": "H270", "bonds_angstrom": {"O268": 0.965}}, {"atom": "Hf47", "bonds_angstrom": {"O241": 1.941, "O245": 2.097, "O129": 2.109, "O117": 2.178, "O138": 2.186, "O265": 2.371, "O105": 2.616}}, {"atom": "O265", "bonds_angstrom": {"Si166": 1.636, "Hf41": 2.016, "Hf47": 2.371}, "bond_angles_degrees": [96.4, 109.7, 131.4]}], "end": [{"atom": "O268", "bonds_angstrom": {"H269": 0.959, "Hf43": 2.153, "Hf47": 2.166}, "bond_angles_degrees": [109.8, 118.6, 127.7]}, {"atom": "H269", "bonds_angstrom": {"O268": 0.959}}, {"atom": "H270", "bonds_angstrom": {"O265": 0.97}}, {"atom": "Hf47", "bonds_angstrom": {"O241": 1.887, "O245": 2.006, "O129": 2.104, "O268": 2.166, "O138": 2.283, "O265": 2.602}}, {"atom": "O265", "bonds_angstrom": {"H270": 0.97, "Si166": 1.709, "Hf41": 2.256, "Hf47": 2.602}, "bond_angles_degrees": [92.6, 102.8, 103.0, 105.6, 122.4, 125.8]}]}, "near_atoms_in_HSE06_angstrom": {"start": {"H270": [-1.74, -0.08, 0.23], "O265": [1.29, -0.07, -0.56], "O268": [-2.22, 0.75, 0.21], "H269": [-1.55, 1.39, 0.55], "O145": [-0.45, -1.95, -0.55], "Hf47": [0.45, 2.01, -1.33], "O245": [0.04, 1.95, 0.73], "Si166": [2.55, 0.54, 0.29], "Hf41": [1.22, -1.42, -2.06], "O129": [-1.23, 1.11, -2.23], "O138": [2.46, 2.04, -0.46], "O260": [2.36, 0.34, 1.89], "O105": [0.98, 0.33, -3.25], "Si152": [0.21, -3.32, 0.02], "O253": [-3.06, -1.25, -1.15], "Si155": [0.23, 2.66, 2.15], "O237": [0.17, -3.37, 1.64], "O266": [3.88, -0.27, 0.0], "Hf43": [-3.23, 0.87, -1.88], "O241": [-0.49, 3.71, -1.27], "O199": [-1.23, 2.81, 2.79], "O130": [3.24, -1.18, -2.39], "O117": [1.68, 2.88, -2.9], "O231": [-3.25, 0.08, 3.16], "Si171": [-4.06, -1.99, -0.08], "O142": [-4.14, -1.56, 1.43], "O133": [-4.82, 0.31, -0.33], "O141": [-4.05, 2.65, -0.62]}, "top, those over 0.1 Å from the start": {"H270": [0.0, 0.0, 0.0], "O265": [1.08, -0.19, -0.3], "O268": [-1.19, 0.69, -0.06], "H269": [-1.32, 1.0, 0.84], "O145": [-0.43, -2.03, -0.66], "Hf47": [0.23, 2.05, -1.12], "O245": [0.52, 2.24, 0.91], "Si166": [2.46, 0.52, 0.35], "O129": [-1.31, 1.24, -2.42], "O138": [2.38, 1.84, -0.66], "O260": [2.4, 0.4, 1.97], "Si155": [0.43, 2.81, 2.37], "O266": [3.74, -0.36, -0.01], "O241": [-0.61, 3.76, -1.18], "O199": [-1.1, 2.73, 2.89]}, "end, those over 0.1 Å from the start": {"H270": [0.54, -0.68, 0.24], "O265": [1.21, -0.23, -0.31], "O268": [-1.9, 1.32, -0.24], "H269": [-2.15, 1.52, 0.66], "Hf47": [0.03, 2.0, -0.95], "O245": [0.29, 1.92, 1.04], "Hf41": [1.23, -1.48, -2.19], "O129": [-1.2, 1.14, -2.43], "O138": [2.29, 1.89, -0.59], "O260": [2.43, 0.4, 1.98], "O105": [1.02, 0.21, -3.32], "Si155": [0.34, 2.68, 2.42], "O241": [-0.47, 3.8, -1.14], "O199": [-1.16, 2.71, 2.98], "O117": [1.7, 2.9, -3.08], "O141": [-4.17, 2.77, -0.6]}}, "run_times": ["r²SCAN relaxation in our DFT code (267 atoms): 128 s on 16 vCPUs (AMD EPYC).", "r²SCAN single point with a search for lower states in our DFT code, 4 runs (267 to 270 atoms): 174 to 540 s each on 32 vCPUs (AMD EPYC, Intel Xeon).", "sketches of the reaction's routes from a model of springs: 4 s on 2 vCPUs (Intel Xeon).", "searches for saddles and their ends with a learned potential, and not DFT (270 atoms): 45 s on one shared H100.", "r²SCAN single point in our DFT code, 3 runs (270 atoms): 73 to 83 s each on 16 vCPUs (AMD EPYC).", "r²SCAN relaxation of a reaction's end in our DFT code, 6 runs (270 atoms): 243 to 704 s each on 16 vCPUs (AMD EPYC, AMD EPYC 9R45, Intel Xeon, Intel Xeon 6975P-C).", "search of the reaction's routes with the learned potential PET-MAD (270 atoms): 1,003 s on 16 vCPUs (AMD EPYC).", "r²SCAN elastic band in our DFT code (270 atoms): 1,486 s on 32 vCPUs (AMD EPYC 9755).", "HSE06 relaxation in our DFT code (267 atoms): 445 s on 32 vCPUs (AMD EPYC).", "HSE06 single point with a search for lower states in our DFT code (267 atoms): 61 s on one H200.", "HSE06 relaxation of a reaction's end in our DFT code, 2 runs (270 atoms): 367 to 473 s each on 32 vCPUs (AMD EPYC, Intel Xeon).", "HSE06 elastic band in our DFT code (270 atoms): 4,467 s on 60 vCPUs (Intel Xeon).", "HSE06 single point with a search for lower states in our DFT code, 3 runs (270 atoms): 1,434 to 3,037 s each on 32 vCPUs (AMD EPYC, AMD EPYC 9755, Intel Xeon).", "HISS single point with a search for lower states in our DFT code, 3 runs (270 atoms): 1,808 to 4,670 s each on 32 vCPUs (AMD EPYC, AMD EPYC 9755, Intel Xeon).", "HISS single point with a search for lower states in our DFT code (267 atoms): 89 s on one H200.", "RPBE single point with a search for lower states in our DFT code, 4 runs (267 to 270 atoms): 88 to 301 s each on 32 vCPUs (AMD EPYC, AMD EPYC 9755).", "r²SCAN+rVV10 single point with a search for lower states in our DFT code, 4 runs (267 to 270 atoms): 155 to 311 s each on 32 vCPUs (AMD EPYC 9755, Intel Xeon).", "r²SCAN displacements of hydrogen in our DFT code, 3 runs (270 atoms): 405 to 753 s each on 16 vCPUs (AMD EPYC, AMD EPYC 9755, Intel Xeon 6975P-C)."]}